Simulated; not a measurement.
{"formula": "S", "space_group": "R-3", "property": "sound speeds, the Debye temperature, and rough estimates of the thermal conductivity", "method": {"name": "Christoffel's equation for sound, starting from the crystal as relaxed in AM05", "program": "VASP 6.6.1", "in_general": "The elastic constants, from strained cells in the ground state's own method, give the speeds and the Debye temperature. Cahill's model gives the conductivity of a glass, and Slack's formula a rough one for the crystal, with no scattering calculated and the anharmonicity guessed from Poisson's ratio. In our test on 51 measured crystals, with r²SCAN's elastic constants, Slack's was typically off by a factor of 2.6, either way. The ground state's own program gives the stresses. Our own scripts fit the elastic constants to them, and apply the published formulas."}, "caution": "Some of these results are doubtful; see the notes after them.", "values": {"longitudinal_sound_speed_of_a_polycrystal_in_km/s": null, "shear_sound_speed_of_a_polycrystal_in_km/s": null, "Debye_mean_of_the_sound_speeds_in_km/s": null, "highest_sound_speed_in_any_direction_in_km/s": null, "lowest_sound_speed_in_any_direction_in_km/s": null, "acoustic_impedance_of_a_polycrystal_in_MRayl": null, "Debye_temperature_from_the_elastic_constants_in_K": null, "least_lattice_thermal_conductivity_at_300_K_by_Cahill's_model_in_W/(m_K)": null, "lattice_thermal_conductivity_at_300_K_by_Slack's_formula_in_W/(m_K)": null}, "structure": {"cell": {"a": 14.879, "c": 10.206}, "sites": [["S", "18f", 0.0333, 0.1384, 0.0434]], "relaxed_in": "AM05", "starting_structure": "a measured one from the Crystallography Open Database"}, "notes_on_the_results": {"notes": ["Sound, from the elastic constants by VASP's AM05: there are no speeds to give.", "Elastic constants in GPa (atoms relaxed under strains of about 1%, x along a and y in the plane of a and b): C₁₁ = 0.1, C₁₂ = 0.0, C₁₃ = 0.0, C₃₃ = 0.1, C₄₄ = 0.0, C₁₄ = 0.0, C₁₅ = 0.0.", "No moduli are given, since the strain ε₆ costs too little to tell whether the crystal is mechanically stable."], "on_the_method": {"caveats": ["Its layers, chains or molecules are all but unbound in this functional, so its volume probably depends on where the relaxation stopped."]}}, "run_times": {"this_calculation": ["The learned potential PET-OMat, finite-difference Hessian to precondition DFT's relaxation, 5 runs (6 atoms): 11 to 12 s each on 4 vCPUs (Intel Xeon), summing to 56 s.", "VASP, AM05 relaxation in a fixed cell for the elastic constants, 5 runs (6 atoms, 28 k-points): from 8.2 min (1 step) to 18 min (3 steps) on 16 vCPUs (AMD EPYC), summing to 68 min.", "Together these used 18 vCPU-hours."]}}